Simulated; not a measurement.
{"formula": "SrLa5Mg6", "space_group": "Immm", "property": "orbital make-up of the electronic states", "method": {"name": "r²SCAN, with Löwdin's projections of the states", "program": "our DFT code", "known_error": "In our tests on 61 crystals, our DFT code and VASP agreed within 0.05 eV on a centre and 1 point on a share nine times in ten, but another choice of orbitals often changes a share by 10 to 60% of itself, and typically moves a centre by 0.1 eV, or by 0.3 for an early metal's d and 0.7 for a metal's p."}, "notes": ["Our DFT code projects the states on free atoms' orbitals, made orthogonal by Löwdin's method, and our own script averages over energy, so counts and shares are approximate.", "A shell's centre is the mean energy of the middle 80% of its filled states, over all its element's atoms, and its marks are the means around their 10% and 90% points. Its count includes its share of the bonds, so a formally empty shell has one too.", "Energies are from the Fermi level, and states are counted down to −12 eV, or −17 for La 5d. A shell may have gaps between its marks, so its centre is a mean and needn't be a level. Weight in a distant band can pull a mark far out, and the centre too.", "Densities of states are of both spins, and are converged to about 5%, except beside narrow peaks and in dips. Those at the Fermi level are averaged over about 0.1 eV, so beside a steep edge they take in its tail.", "The rest of the states lies in shells that aren't named, such as most elements' outer s, or in no orbital, as between the atoms. Most metals' empty p shells aren't projected on, so their neighbours' counts and shares take in part of that weight.", "The empty d shell of Sr is projected on for the shares, and not for the counts.", "The d shells of Sr and La are wide enough to take in part of the neighbours' states, so their weight in the filled states and at the Fermi level can be too high.", "The f shell of La is empty in the free atom, so its count is mixed in from other states, and its weight in the filled states and at the Fermi level depends much on the projection."], "caution": "The crystal's structure or ground state is in some doubt; see the notes after the results.", "structure": {"cell": {"a": 5.68, "b": 8.024, "c": 17.011}, "sites": [["Sr", "2a", 0, 0, 0], ["La", "2d", 0.5, 0, 0.5], ["La", "4i", 0, 0, 0.3303], ["La", "4j", 0.5, 0, 0.1649], ["Mg", "4h", 0, 0.236, 0.5], ["Mg", "8l", 0, 0.2558, 0.1688]], "relaxed_in": "r²SCAN", "starting_structure": "a calculated one from the Alexandria database"}, "values": {"filled_shells": {"La 5d": {"electrons_per_atom": 2.8, "centre_eV": -1.06, "lower_mark_eV": -2.7, "upper_mark_eV": -0.2}, "La 4f": {"electrons_per_atom": 0.1, "centre_eV": -0.59, "lower_mark_eV": -1.7, "upper_mark_eV": -0.1}}, "states_at_the_fermi_level_per_eV_per_atom": 0.94, "mean_states_per_eV_per_atom_in_ranges_from_the_fermi_level": {"−1.5 to 0 eV": 0.88, "−0.3 to 0 eV": 1.03, "0 to 0.3 eV": 1.04, "0 to 1.5 eV": 1.06}, "shares_at_the_fermi_level_percent": {"La 5d": 69, "Sr 4d": 7, "La 4f": 5, "the rest": 19}, "states_at_the_fermi_level_per_eV_per_atom_of_its_element": {"Sr 4d": 0.79, "La 5d": 1.55, "La 4f": 0.11}}, "ground_state": {"method": "r²SCAN", "program": "our DFT code", "energy_above_hull_meV_per_atom": 21, "magnetic_order": "ferromagnetic", "kind_of_order_is_decided_in_this_method": false}, "notes_on_the_results": {"notes": ["Within 1.5 eV of the Fermi level the density of states, per eV and atom and averaged over about 0.1 eV, is highest (2.08) at the upper end of that range. Within 1.5 eV of the Fermi level it is lowest (0.28) at the lower end of that range.", "The remaining notes are on the crystal's structure and ground state.", "The magnetic order is undecided, since the lowest states are too close to rank with confidence. DFT often gives a metal weak moments that the real one lacks, so this one's may not be real."]}, "run_times": {"this_property": ["Our DFT code, r²SCAN single point with density of states, 4 runs (12 atoms, 12×12×12 k-mesh for the density of states, spin-polarised): from 2.7 min (7×7×7 k-mesh) to 5.3 min (10×10×10 k-mesh) on 16 vCPUs (AMD EPYC), summing to 16 min.", "Of these, the runs added for the analysis of the shells (methods run: r²SCAN) used 1.9 vCPU-hours.", "Of these, the runs added for the analysis of the Fermi level (methods run: r²SCAN) used 2.2 vCPU-hours.", "A calculation may also rest on runs that weren't added for it."]}}